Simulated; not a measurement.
{"formula": "La6RuBi2", "space_group": "P-62m", "property": "plasma frequency and Fermi velocity", "method": {"name": "r²SCAN+rVV10", "program": "The DFT code and BoltzTraP2 26.3.1", "known_error": "In our tests on 28 metals, its plasma frequencies missed the measured ones by 13% in the median and were mostly too high, most of all in the magnets Fe and FeSn, at 1.7 and 2.6 times the measured."}, "notes": ["BoltzTraP2 interpolated the bands from 880 irreducible k-points. The sums over the Fermi surface are at 300 K, without spin–orbit coupling, averaged over magnetic domains. The plasma frequency is Drude's, unscreened. All electrons are taken to have one mean free path λ, which isn't calculated. Correlations that make electrons heavier are left out.", "These are the figures of the magnetic order that is given, and can change much with that order.", "The remaining notes are on the crystal's structure and ground state.", "r²SCAN+rVV10 can give a metal moments that are too large, or that the real one lacks, and can choose the wrong order."], "caution": "The crystal's structure or ground state is in some doubt; see the notes after the results.", "structure": {"cell": {"a": 8.818, "c": 4.255}, "sites": [["La", "3f", 0.4061, 0, 0], ["La", "3g", 0.7684, 0, 0.5], ["Ru", "1a", 0, 0, 0], ["Bi", "2d", "1/3", "2/3", 0.5]], "relaxed_in": "r²SCAN+rVV10", "starting_structure": "a calculated one, made by putting other elements into a structure from the Materials Project or the Crystallography Open Database and relaxing it with the learned potential PET-OMat"}, "values": {"plasma_frequency_eV": 1.7, "rms_fermi_velocity_1e5_m_per_s": 2.17, "resistivity_times_mean_free_path_1e-16_ohm_m2": 40.6, "lowest_plasma_frequency_eV": 1.53, "highest_plasma_frequency_eV": 2.0, "resistivity_times_mean_free_path_along_best_axis_1e-16_ohm_m2": 30.5, "resistivity_times_mean_free_path_along_worst_axis_1e-16_ohm_m2": 48.7, "spin_polarisation_of_current_percent": 4}, "ground_state": {"method": "r²SCAN+rVV10", "program": "dft", "energy_above_hull_meV_per_atom": 50, "magnetic_order": "ferromagnetic"}, "notes_on_the_results": {"notes": ["The plasma frequency is 1.53 eV in the ab plane and 2.00 along c, with a root mean square of 1.70.", "The resistivity times λ is 48.7 × 10⁻¹⁶ Ω m² in the ab plane and 30.5 along c, with a harmonic mean of 40.6.", "The mean plasma frequency is 1.23 eV for the majority spin and 1.18 eV for the minority spin, which add in squares. In these sums the two spins have 0.32 and 0.43 states per eV and atom, with root-mean-square velocities of 2.40 and 1.98 × 10⁵ m/s. With one relaxation time, the current's spin polarisation is 4%, in favour of the majority spin.", "The remaining notes are on the crystal's structure and ground state.", "In its magnetic order, a distortion strains the crystal by up to 0.6% and shifts atoms by up to 0.07 Å, which is averaged out in the structure that is given."]}, "run_times": {"this_property": ["r²SCAN+rVV10 single point with band energies, 7 runs (9 atoms, 432 k-points, spin-polarised): from 63 s (bands at 56 k-points) to 2.8 min (bands at 880 k-points) on 16 vCPUs (AMD EPYC), summing to 12 min.", "BoltzTraP2, band interpolation and Boltzmann transport, 4 runs (9 atoms): from 4 s (12 bands, 56 irreducible k-points) to 6 s (14 bands, 880 irreducible k-points) on 4 vCPUs (AMD EPYC), summing to 20 s.", "Together these used 3.3 vCPU-hours."]}}